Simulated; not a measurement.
{"formula": "Rb2VCl4", "space_group": "I4/mmm", "property": "band gap", "method": {"name": "HSE06, without phonons or spin–orbit coupling", "program": "dft", "known_error": "In our tests on 44 magnetic insulators of 3d metals, HSE06 missed the measured gap, mostly an edge of absorption, by 0.7 eV on average, and was usually too wide."}, "notes": ["Whether the gap is direct is judged in the zone of the magnetic cell, which is twice as large as the crystal's primitive cell and folds its bands.", "Excitations within a partly filled d shell can absorb light far below this gap.", "The remaining notes are on the crystal's structure and ground state.", "r²SCAN+U+rVV10 can choose the wrong magnetic order, or give one to a crystal that really has none."], "structure": {"cell": {"a": 4.943, "c": 16.064}, "sites": [["Rb", "4e", 0, 0, 0.3575], ["V", "2a", 0, 0, 0], ["Cl", "4c", 0, 0.5, 0], ["Cl", "4e", 0, 0, 0.1563]], "relaxed_in": "r²SCAN+U+rVV10 (U = 1 eV on V)", "starting_structure": "a calculated one from the Alexandria database"}, "values": {"band_gap_eV": 4.03, "gap_type": "indirect, but nearly direct", "least_direct_gap_eV": 4.05, "sizes_of_the_largest_moments_within_atomic_spheres_μB": {"V": 2.49}}, "ground_state": {"method": "r²SCAN+U+rVV10", "program": "dft", "energy_above_hull_meV_per_atom": 9, "band_gap_eV": 2.91, "magnetic_order": "antiferromagnetic"}, "run_times": {"this_property": ["HSE06 single point with band energies (14 atoms, 3×3×3 k-mesh, bands at 6 k-points, spin-polarised): 34 s on 16 vCPUs (Intel Xeon)."]}}